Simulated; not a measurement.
{"formula": "ZnAu2I4", "space_group": "I-42m", "property": "orbital make-up of the electronic states", "method": {"name": "r²SCAN+rVV10, with Löwdin's projections of the states", "program": "our DFT code", "known_error": "In our tests on 61 crystals, our DFT code and VASP agreed within 0.05 eV on a centre and 1 point on a share nine times in ten, but another choice of orbitals often changes a share by 10 to 60% of itself, and typically moves a centre by 0.1 eV, or by 0.3 for an early metal's d and 0.7 for a metal's p."}, "notes": ["Our DFT code projects the states on free atoms' orbitals, made orthogonal by Löwdin's method, and our own script averages over energy, so counts and shares are approximate.", "A shell's centre is the mean energy of the middle 80% of its filled states, over all its element's atoms, and its marks are the means around their 10% and 90% points. Its count includes its share of the bonds, so a formally empty shell has one too.", "In our tests against measurement (in arXiv:1505.05245 and arXiv:2007.11150), r²SCAN put the d states of Zn and Cd 1.6 to 3.2 eV too high.", "Energies are from the valence-band top, and states are counted down to −12 eV, or −17 for Zn 3d and I 5p. A shell may have gaps between its marks, so its centre is a mean and needn't be a level. Weight in a distant band can pull a mark far out, and the centre too.", "The shares of the highest filled and the lowest empty state are means over any states that are degenerate with them. Those within 0.3 eV can differ, since a flatter band nearby can outweigh that state.", "These states are calculated without spin–orbit coupling, which would split Au 5d and I 5p.", "The remaining notes are on the crystal's structure and ground state.", "In our tests on compounds of Rh, Ir, Pd, Pt or Au with oxygen or a halogen, the gap in r²SCAN+rVV10 was typically 30 to 50% narrower than HSE06's, which may itself be too wide.", "With spin–orbit coupling a gap in r²SCAN+rVV10 is usually too narrow, so it needn't be nearer the real one than the gap without."], "caution": "Some of these results are doubtful; see the notes after them.", "structure": {"cell": {"a": 6.321, "c": 11.873}, "sites": [["Au", "4d", 0, 0.5, 0.25], ["Zn", "2a", 0, 0, 0], ["I", "8i", 0.2467, 0.2467, 0.3883]], "relaxed_in": "r²SCAN+rVV10", "starting_structure": "a guess, made by putting other elements into a structure that a learned potential had relaxed, and scaling its cell"}, "values": {"filled_shells": {"Au 5d": {"electrons_per_atom": 9.8, "centre_eV": -2.91, "lower_mark_eV": -4.4, "upper_mark_eV": -1.0}, "Zn 3d": {"electrons_per_atom": 10.0, "centre_eV": -7.23, "lower_mark_eV": -7.3, "upper_mark_eV": -7.0}, "I 5p": {"electrons_per_atom": 5.4, "centre_eV": -3.01, "lower_mark_eV": -5.2, "upper_mark_eV": -0.7}}, "shares_within_0.3_eV_of_the_valence_band_top_percent": {"I 5p": 64, "Au 5d": 33, "Zn 3d": 1, "the rest": 2}, "shares_within_0.3_eV_of_the_conduction_band_bottom_percent": {"I 5p": 20, "Au 5d": 1, "the rest": 79}, "shares_of_the_highest_filled_state_percent": {"I 5p": 66, "Au 5d": 33, "Zn 3d": 1, "the rest": 1}, "shares_of_the_lowest_empty_state_percent": {"I 5p": 15, "the rest": 84}}, "ground_state": {"method": "r²SCAN+rVV10", "program": "our DFT code", "energy_above_hull_meV_per_atom": 111, "magnetic_order": "none"}, "notes_on_the_results": {"notes": ["The rest of the states lies in shells that aren't named, such as most elements' outer s, or in no orbital, as between the atoms. At the conduction-band bottom it is so large that the named shells are a poor description. Most metals' empty p shells aren't projected on, so their neighbours' counts and shares take in part of that weight.", "The remaining notes are on the crystal's structure and ground state.", "Another structure of this formula, one built by analogy with a form of Ag₂ZnI₄, in space group Pmn2_1, lies 22 meV per atom below the crystal."]}, "run_times": {"this_property": ["Our DFT code, r²SCAN+rVV10 single point with density of states (7 atoms, 5×5×5 k-mesh, 10×10×10 k-mesh for the density of states): 63 s on 16 vCPUs (Intel Xeon)."]}}